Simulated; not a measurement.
{"formula": "Ca7CoN6", "space_group": "Pbcn", "property": "Bader charges", "method": {"name": "r²SCAN, with Bader's analysis of the density", "program": "our DFT code", "known_error": "In our tests on over 100 crystals, our DFT code's and VASP's mean charges of an element differed by 0.01 e in the median, and by about 0.3 e at most, in perchlorates, where our DFT code's match a calculation with all the electrons."}, "notes": ["Sites are numbered by element in the order of the structure's list, and are given only where an element's atoms differ by 0.05 e or more.", "A Bader charge is not an oxidation state: in a salt it's usually smaller, and in an alloy it also counts how the atoms share the space.", "Our own script averages the atoms' charges, and gives any maximum of the density on a bond between two like atoms of a non-metal or metalloid to those atoms.", "The remaining notes are on the crystal's structure and ground state.", "r²SCAN can choose the wrong magnetic order, or give one to a crystal that really has none."], "caution": "The crystal's structure or ground state is in some doubt; see the notes after the results.", "structure": {"cell": {"a": 10.787, "b": 6.153, "c": 12.994}, "sites": [["Ca", "4c", 0, 0.0643, 0.25], ["Ca", "8d", 0.039, 0.2298, 0.5262], ["Ca", "8d", 0.1997, 0.3975, 0.1189], ["Ca", "8d", 0.2284, 0.3581, 0.8739], ["Co", "4c", 0, 0.5721, 0.25], ["N", "8d", 0.0482, 0.3923, 0.3602], ["N", "8d", 0.1342, 0.2473, 0.7095], ["N", "8d", 0.1663, 0.0962, 0.9963]], "relaxed_in": "r²SCAN", "starting_structure": "a calculated one from the Materials Project"}, "values": {"mean_charges_e": {"Ca": 1.4, "Co": 1.17, "N": -1.83}, "charges_of_unlike_sites_e": {"N1": -1.73, "N2": -1.76, "N3": -1.99}, "mean_basin_volumes_Å3": {"Ca": 13.1, "Co": 9.6, "N": 19.0}}, "ground_state": {"method": "r²SCAN", "program": "our DFT code", "energy_above_hull_meV_per_atom": 74, "magnetic_order": "antiferromagnetic"}, "notes_on_the_results": {"notes": ["The remaining notes are on the crystal's structure and ground state.", "Without a U, the gap in r²SCAN of a compound with moments on an open d shell can be several times too narrow."]}, "run_times": {"this_property": ["Our DFT code, r²SCAN single point with Bader charges (56 atoms, 54 k-points, spin-polarised): 1.8 min on 16 vCPUs (AMD EPYC)."]}}